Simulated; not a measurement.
{"reaction": "[Fe(H₂O)₆]³⁺ + F⁻ ⇌ [FeF(H₂O)₅]²⁺ + H₂O", "what": "Binding of F⁻, to give Fe(III) with 1 × fluoride, at a net charge of +2", "ligand": {"name": "fluoride", "as_a_neutral_molecule": "HF", "SMILES_without_its_movable_protons,_and_with_its_donors_numbered": "[F-:1]"}, "about": "An equilibrium in water at 25 °C and infinite dilution, of the sort that decides what wet etches, cleans and polishes dissolve and keep in solution. A complex here has one central atom, and is given in its lowest form found, with whatever number of bound waters that has. Ions and ligands are crossed to fill series, so many of these species would really precipitate, polymerise or react further, or form too slowly to be seen, and none of that is considered.", "series": ["Binding of F⁻, to give M(III) with 1 × fluoride, at a net charge of +2", "Binding of L, with a charge of −1, to give Fe(III) with 1 × L, at a net charge of +2", "Binding of F⁻, to give Fe(III) with n × fluoride, at a net charge of +3 − n"], "method": {"solvent": "There are two models of the water, both inside a continuum. The fuller one gives each solute 12 explicit outer waters, beyond any that are bound to its centre. The other has no outer waters. The continuum has no hydrogen bonds, and hydrates small or highly charged ions too weakly, so without outer waters a reaction that neutralises charge is often too favourable by many powers of ten.", "structures": "The learned potential OrbMol-v2, with a cheap continuum and corrections from DFT, searched the number of bound waters, the donors, the protons' places, the shape and the conformation. The lowest forms were then relaxed in B3LYP-D4 by PySCF, in C-PCM water with SMD's radii, with def2-SVP on H to F, def2-TZVP on heavier atoms (less the main groups' f functions), and diffuse functions on N, chalcogens and halogens. They were ranked by their free energy in ωB97M-V, the main method, less 8 kJ/mol for each bound water, which is our estimate of its gain from outer waters. The lowest was given outer waters, as were any close second and any likely form with one or two more bound waters, which may last only among outer ones. The lowest of those was then taken, by that method and the potential's vibrations, or by DFT's own where those were in doubt. It's used in every method. The model with no outer waters uses the form from which that cluster was begun, which needn't be its own lowest. Except under its clusters, a species is described below as it is with no outer waters.", "outer_waters": "The learned potential searched about 250 arrangements of the outer waters on that form, and B3LYP-D4 relaxed the whole of the likeliest cluster in which the solute keeps its protons and ligands. Its vibrations are from one-sided differences of DFT's forces, less the potential's estimate of their anharmonic error. A solute X has the chemical potential of X(H₂O)₁₂, less that of (H₂O)₁₂ at a twelfth of the liquid's concentration. One minimum so stands for the liquid's many arrangements. Bound waters may come off as it relaxes, which leaves more than 12 outer ones, and those further ones are subtracted at water's own chemical potential. The solute's conformation isn't searched again among the waters, so it may keep an inner hydrogen bond that they would really open. A free ligand, or an ion with only water's ligands, usually has the mean of two or three independent searches. Any CCSD(T) value with outer waters is ωB97M-V's, plus what CCSD(T) changes in the reaction without them, in which each proton is for this counted as H₃O⁺ less H₂O. There is none if a species has another form among the waters.", "free_energies": "All methods share the terms for nuclear motion: a rigid rotor with B3LYP-D4's unscaled harmonic vibrations, from differences of its forces, with Grimme's free-rotor entropy for modes under about 100 cm⁻¹. Small imaginary wavenumbers, which waters' nearly free turns often give, count as real. The terms include the spin's multiplicity and the symmetry number, which for a complex and its clusters is that of its donors on the nearest ideal polyhedron, halved if it's chiral and its ligand isn't. A linear complex has the whole molecule's, if that is larger. Other forms, conformers and orbital degeneracy aren't counted. Solutes are at 1 mol/L, and water is the pure liquid.", "stand_ins": "So it searched again, with a closed-shell element standing in for the centre, for the forms of [FeF(H₂O)₅]²⁺. DFT relaxed both results with the real element, and the second was taken if it was clearly lower or a new form.", "energies": "Final energies are single points by PySCF, in the def2-TZVPD basis with density fitting, in SMD's continuum of water at 25 °C, with SMD18's radii for Br and I and at least 2 Å for each metal. Elements past Kr have def2's scalar-relativistic core potentials, and there is no other relativity, no spin–orbit coupling and no counterpoise correction. The second continuum is C-PCM, with 1.2 times the van der Waals radii (1.32 Å for H, and at least 2.4 Å for metals) and no surface tensions. The values in a vacuum are on the same structures. There most ions with two or more negative charges don't bind their last electrons, which only the basis holds in. Open shells are unrestricted. Several fillings of the centre's open shell were tried where its levels lie close.", "water": "With outer waters, a water molecule's chemical potential is the step from (H₂O)₁₂ to (H₂O)₁₃, by the means of about 16 searches of each. Without them, it's that of one molecule in the continuum, at 55.34 mol/L.", "properties": "Charges, spins and Wiberg's bond orders are of ωB97M-V's orbitals in SMD, in intrinsic atomic orbitals that are built on the free atoms' Hartree–Fock orbitals. The frontier levels are that calculation's too, where the lowest empty one is often a diffuse state, and the dipole is about the centre of mass.", "tests": "Of 464 species that were searched again with twice the starts, 13 came out over 14 kJ/mol lower with outer waters, which is 2.5 powers of ten in a constant, and 13 as much higher. The largest fall was 25 kJ/mol. Of 925 searches of outer waters on ions that had several, 1 ended over 25 kJ/mol above their middle one, or the lower of two. Such a stray is left out, but wouldn't be noticed in a complex with a ligand, which nearly always has only one. In 189 reactions with no outer waters, ωB97M-V/def2-QZVPPD was 2.9 kJ/mol from the main method on average (4.2% of their free energies' mean size). In 189 reactions with no outer waters, ωB97M-V by Psi4 was 0.9 kJ/mol from the main method on average (1.3% of their free energies' mean size).", "runs": "The runs below include those on rival forms, whose warnings needn't apply to the forms that are used."}, "results": [{"model": "with 12 outer waters", "equation": "[Fe(H₂O)₆]³⁺ + F⁻ ⇌ [FeF(H₂O)₅]²⁺ + H₂O", "known_error": "Against 553 binding constants that were measured, or follow from measured constants, ωB97M-V's values with 12 outer waters were 2.5 powers of ten off on average (50% of their mean size), with a mean error of +1.8. The other methods' average misses were: PBE0-D3(BJ) 3.3, r²SCAN-D4 2.9, CCSD(T) 2.5 (on 131). Between like-charged cases that differ only in the ion or the ligand, the 2741 changes were off by 67% of their measured mean size, and 92% of the 1754 of a power of ten or more had the right sign. Within one oxidation state, the 2708 changes were off by 67% of their measured mean size, and 92% of the 1736 of a power of ten or more had the right sign. The check of ωB97M-V, whose marks were 2 powers of ten, 50% and 85%, was missed. For the 270 with a ligand that we class, like this one, as binding by one donor, the mean error was +0.3, with a standard deviation of 1.9. For the 51 with this case's charges, the mean error was +0.3, with a standard deviation of 2.1. For the 19 with this ion, the mean error was +2.4, with a standard deviation of 4.2. For the 44 with this ligand, the mean error was +0.1, with a standard deviation of 1.5.", "scatter": "Independent searches of one solute's outer waters scatter by about 6 kJ/mol, which here is a standard deviation of about 1.3 in the value.", "log₁₀ K of binding": {"ωB97M-V": 3.0, "PBE0-D3(BJ)": 3.1, "r²SCAN-D4": 3.2}, "agreement": "The 3 methods agree in sign, and span 0.2, or 7% of ωB97M-V's value. They share the structures and the model of the water, whose errors aren't in that spread."}, {"model": "with no outer waters", "equation": "[Fe(H₂O)₆]³⁺ + F⁻ ⇌ [FeF(H₂O)₅]²⁺ + H₂O", "known_error": "Against 553 binding constants that were measured, or follow from measured constants, ωB97M-V's values with no outer waters were 9.3 powers of ten off on average (185% of their mean size), with a mean error of +9.3. The other methods' average misses were: PBE0-D3(BJ) 10.0, r²SCAN-D4 10.1, LC-ωPBE-D3(BJ) 10.4, CCSD(T) 9.1 (on 188). Between like-charged cases that differ only in the ion or the ligand, the 2741 changes were off by 121% of their measured mean size, and 93% of the 1754 of a power of ten or more had the right sign. Within one oxidation state, the 2708 changes were off by 120% of their measured mean size, and 93% of the 1736 of a power of ten or more had the right sign. The check of ωB97M-V, whose marks were 2 powers of ten, 50% and 85%, was missed. For the 270 with a ligand that we class, like this one, as binding by one donor, the mean error was +6.9, with a standard deviation of 5.1. For the 51 with this case's charges, the mean error was +10.5, with a standard deviation of 5.4. For the 19 with this ion, the mean error was +18.2, with a standard deviation of 9.7. For the 44 with this ligand, the mean error was +14.4, with a standard deviation of 3.7.", "log₁₀ K of binding": {"ωB97M-V": 25.4, "PBE0-D3(BJ)": 25.4, "r²SCAN-D4": 27.1, "LC-ωPBE-D3(BJ)": 24.8}, "agreement": "The 4 methods agree in sign, and span 2.3, or 9% of ωB97M-V's value. They share the structures and the model of the water, whose errors aren't in that spread.", "in_another_continuum": {"ωB97M-V in C-PCM": 30.8}}], "free_energy's_parts_kJ_per_mol": {"ωB97M-V energy in a vacuum": -1434.8, "ωB97M-V SMD solvation": 1293.4, "B3LYP-D4 nuclear motion, with spin and symmetry": -3.8, "total with no outer waters": -145.1, "ωB97M-V change to the model with outer waters": 127.8, "total with 12 outer waters": -17.4}, "species": [{"species": "[Fe(H₂O)₆]³⁺", "spin": "sextet", "spins_tried": ["sextet"], "ωB97M-V_⟨S²⟩": 8.754, "coordination_number": 6, "shape": "octahedral", "bonds_to_the_centre": [{"donor": "H₂O", "B3LYP-D4_lengths_Å": [2.031, 2.032, 2.033, 2.034, 2.035, 2.036], "ωB97M-V_bond_orders": [0.27, 0.26, 0.27, 0.27, 0.27, 0.27]}], "ωB97M-V_charges_e": {"Fe": 2.03, "H₂O, on average": 0.16}, "ωB97M-V_spin_on_the_centre": 4.42, "most_positive_proton": {"on": "O", "ωB97M-V_charge_e": 0.46, "B3LYP-D4_bond_length_Å": 0.974}, "ωB97M-V_levels_eV": {"highest filled": -12.939, "lowest empty": -2.692}, "ωB97M-V_dipole_D": 3.85, "ωB97M-V_SMD_solvation_energy_kJ_per_mol": -1959.8, "B3LYP-D4_zero_point_energy_kJ_per_mol": 389.2, "symmetry_number": 24, "searched": {"relaxations by the learned potential": 264, "constitutions ranked by DFT": 7, "forms that DFT began to relax": 4}, "its_clusters_with_outer_waters": [{"hydrogen_bonds_given_to_the_outer_waters": 12, "hydrogen_bonds_taken_from_them": 2, "ωB97M-V_charge_on_them_e": 1.03, "B3LYP-D4_bonds_to_the_centre_Å": {"H₂O": [2.023, 2.024, 2.038, 2.044, 2.055, 2.057]}, "ωB97M-V_chemical_potential_less_that_with_no_outer_waters_kJ_per_mol": -102.1}, {"hydrogen_bonds_given_to_the_outer_waters": 12, "hydrogen_bonds_taken_from_them": 1, "ωB97M-V_charge_on_them_e": 1.04, "B3LYP-D4_bonds_to_the_centre_Å": {"H₂O": [2.01, 2.022, 2.025, 2.03, 2.066, 2.083]}, "ωB97M-V_chemical_potential_less_that_with_no_outer_waters_kJ_per_mol": -101.3}, {"hydrogen_bonds_given_to_the_outer_waters": 12, "hydrogen_bonds_taken_from_them": 1, "ωB97M-V_charge_on_them_e": 1.06, "B3LYP-D4_bonds_to_the_centre_Å": {"H₂O": [2.021, 2.022, 2.025, 2.046, 2.066, 2.074]}, "ωB97M-V_chemical_potential_less_that_with_no_outer_waters_kJ_per_mol": -102.6}]}, {"species": "F⁻", "spin": "singlet", "ωB97M-V_most_negative_donor's_charge_e": -1.0, "ωB97M-V_levels_eV": {"highest filled": -10.196, "lowest empty": 3.901}, "ωB97M-V_dipole_D": 0.0, "ωB97M-V_SMD_solvation_energy_kJ_per_mol": -358.7, "B3LYP-D4_zero_point_energy_kJ_per_mol": 0.0, "symmetry_number": 1, "its_clusters_with_outer_waters": [{"hydrogen_bonds_given_to_the_outer_waters": 0, "hydrogen_bonds_taken_from_them": 5, "ωB97M-V_charge_on_them_e": -0.36, "ωB97M-V_chemical_potential_less_that_with_no_outer_waters_kJ_per_mol": -73.5}, {"hydrogen_bonds_given_to_the_outer_waters": 0, "hydrogen_bonds_taken_from_them": 4, "ωB97M-V_charge_on_them_e": -0.35, "ωB97M-V_chemical_potential_less_that_with_no_outer_waters_kJ_per_mol": -68.4}, {"hydrogen_bonds_given_to_the_outer_waters": 0, "hydrogen_bonds_taken_from_them": 4, "ωB97M-V_charge_on_them_e": -0.33, "ωB97M-V_chemical_potential_less_that_with_no_outer_waters_kJ_per_mol": -70.5}]}, {"species": "[FeF(H₂O)₅]²⁺", "spin": "sextet", "spins_tried": ["sextet"], "ωB97M-V_⟨S²⟩": 8.755, "coordination_number": 6, "shape": "octahedral", "opposite_each_other": ["F and H₂O", "H₂O and H₂O", "H₂O and H₂O"], "bonds_to_the_centre": [{"donor": "F", "B3LYP-D4_lengths_Å": [1.821], "ωB97M-V_bond_orders": [0.53]}, {"donor": "H₂O", "B3LYP-D4_lengths_Å": [2.068, 2.071, 2.075, 2.076, 2.094], "ωB97M-V_bond_orders": [0.23, 0.23, 0.24, 0.23, 0.2]}], "ωB97M-V_charges_e": {"Fe": 1.99, "F": -0.68, "H₂O, on average": 0.14}, "ωB97M-V_spin_on_the_centre": 4.38, "most_positive_proton": {"on": "O", "ωB97M-V_charge_e": 0.453, "B3LYP-D4_bond_length_Å": 0.973}, "ωB97M-V_levels_eV": {"highest filled": -12.325, "lowest empty": -2.041}, "ωB97M-V_dipole_D": 11.41, "ωB97M-V_SMD_solvation_energy_kJ_per_mol": -994.3, "B3LYP-D4_zero_point_energy_kJ_per_mol": 331.6, "symmetry_number": 4, "searched": {"relaxations by the learned potential": 396, "constitutions ranked by DFT": 18, "forms that DFT began to relax": 12}, "B3LYP-D4_harmonic_wavenumbers_cm⁻¹": "75 100 109 111 122 135 158 159 167 170 177 181 190 258 293 308 348 365 377 401 415 432 456 461 573 645 656 670 684 734 1572 1573 1578 1588 1616 3717 3718 3719 3721 3727 3794 3796 3797 3798 3798", "B3LYP-D4_atoms_Å": "Fe 0.000 0.000 0.000; F 0.817 1.364 -0.888; O -1.821 0.953 0.296; O 0.577 0.755 1.837; O 1.691 -1.189 -0.172; O -0.816 -1.634 1.022; O -0.855 -0.780 -1.717; H -2.054 1.198 1.209; H -2.612 0.544 -0.096; H 1.381 1.303 1.874; H 0.614 0.142 2.591; H 2.268 -1.007 -0.935; H 1.593 -2.157 -0.125; H -1.562 -1.451 1.620; H -0.222 -2.239 1.501; H -1.086 -1.726 -1.710; H -0.408 -0.606 -2.564", "its_clusters_with_outer_waters": [{"hydrogen_bonds_given_to_the_outer_waters": 10, "hydrogen_bonds_taken_from_them": 3, "ωB97M-V_charge_on_them_e": 0.73, "B3LYP-D4_bonds_to_the_centre_Å": {"F": [1.849], "H₂O": [2.04, 2.072, 2.075, 2.102, 2.118]}, "ωB97M-V_chemical_potential_less_that_with_no_outer_waters_kJ_per_mol": -54.1}], "the_first_cluster's_B3LYP-D4_atoms_Å": "Fe 0.000 0.000 0.000; F 0.153 1.360 -1.243; O -1.713 0.682 0.874; O 1.022 1.082 1.445; O 1.830 -0.799 -0.657; O -0.071 -1.667 1.304; O -1.048 -1.163 -1.357; H -1.768 0.658 1.886; H -2.530 0.241 0.529; H 1.981 1.214 1.201; H 1.016 0.645 2.336; H 1.966 -0.755 -1.649; H 1.936 -1.751 -0.428; H -1.004 -2.007 1.476; H 0.466 -2.426 0.982; H -0.961 -2.155 -1.283; H -0.860 -0.941 -2.322; O 2.213 -0.995 -3.276; H 2.516 -1.939 -3.202; H 2.942 -0.503 -3.685; O -1.843 0.639 3.491; H -2.448 -0.085 3.766; H -0.950 0.320 3.743; O -2.528 -4.931 0.494; H -2.583 -4.133 1.075; H -2.129 -5.622 1.043; O -3.589 -0.888 -0.262; H -4.431 -0.701 -0.704; H -2.920 -1.041 -0.962; O -0.816 -3.843 -1.267; H -0.895 -4.269 -2.134; H -1.459 -4.309 -0.663; O -0.428 -0.605 -3.849; H 0.547 -0.756 -3.792; H -0.754 -1.258 -4.487; O -3.450 -1.561 4.161; H -3.196 -2.031 4.972; H -4.411 -1.439 4.232; O 2.918 -3.527 -2.674; H 2.500 -3.579 -1.788; H 2.504 -4.236 -3.189; O 0.719 -0.413 3.660; H 0.572 -1.155 3.037; H 1.397 -0.697 4.291; O 1.564 -3.470 -0.125; H 1.911 -4.206 0.401; H 0.722 -3.781 -0.554; O -2.543 -2.501 1.721; H -2.879 -2.238 2.609; H -3.065 -1.977 1.074; O 3.516 1.156 0.483; H 4.225 0.873 1.080; H 3.239 0.347 0.005"}], "run_times": ["a search by a learned potential (OrbMol-v2, with a cheap continuum), with single points by B3LYP-D4 in C-PCM water in PySCF, 3 runs (3 to 22 atoms): 18 to 205 s each on 8 vCPUs (AMD EPYC, Intel Xeon).", "relaxation of the likeliest forms by B3LYP-D4 in C-PCM water, in PySCF, 3 runs (17 to 22 atoms): 406 to 554 s each on 8 vCPUs (AMD EPYC).", "a search by a learned potential (OrbMol-v2, with a cheap continuum), with single points and forces by B3LYP-D4 in C-PCM water in PySCF, 2 runs (20 to 22 atoms): 166 to 224 s each on 8 vCPUs (AMD EPYC).", "relaxation of the likeliest forms by B3LYP-D4 in C-PCM water, in PySCF (3 atoms): 17 s on 4 vCPUs (AMD EPYC).", "vibrations by B3LYP-D4 in C-PCM water, in PySCF (3 atoms): 5 s on 4 vCPUs (AMD EPYC).", "def2-TZVPD single points in PySCF, in four functionals in SMD water, and in ωB97M-V also in C-PCM and a vacuum, 8 runs (1 to 22 atoms): 8 to 854 s each on 4 vCPUs (AMD EPYC).", "vibrations by B3LYP-D4 in C-PCM water, in PySCF, 2 runs (17 to 19 atoms): 302 to 335 s each on 16 vCPUs (AMD EPYC, Intel Xeon).", "a search of outer waters by a learned potential (OrbMol-v2, with a cheap continuum), 7 runs (37 to 55 atoms): 409 to 1,112 s each on 32 vCPUs (AMD EPYC).", "relaxation with outer waters by B3LYP-D4 in C-PCM water, in PySCF, 7 runs (37 to 55 atoms): 219 to 2,225 s each on 16 vCPUs (AMD EPYC, Intel Xeon).", "vibrations with outer waters by B3LYP-D4 in C-PCM water, in PySCF, 15 runs (37 to 55 atoms): 590 to 2,462 s each on 32 vCPUs (AMD EPYC, Intel Xeon).", "def2-TZVPD single points in PySCF, in three functionals in SMD water, 4 runs (53 to 55 atoms): 1,233 to 1,897 s each on 16 vCPUs (AMD EPYC, Intel Xeon).", "single point by B3LYP-D4 in C-PCM water, in PySCF (1 atoms): 10 s on 4 vCPUs (AMD EPYC).", "def2-TZVPD single points in PySCF, in three functionals in SMD water, 3 runs (37 atoms): 510 to 528 s each on 8 vCPUs (AMD EPYC).", "a search by a learned potential (OrbMol-v2, with a cheap continuum and a closed-shell stand-in for the centre), with single points and forces by B3LYP-D4 in C-PCM water in PySCF (17 atoms): 209 s on 8 vCPUs (AMD EPYC)."]}